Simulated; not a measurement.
{"material": "amorphous As₂₈Ge₂₃Se₃₂S₁₇", "nominal_atomic_percent": {"As": 28.0, "Ge": 23.0, "S": 17.0, "Se": 32.0}, "how_its_cells_were_made": "A learned potential (a NEP) cooled 6 melts of about 100 atoms (starting temperature 1200 K) at 0.7 K/ps, under 0.3 GPa, and another, PET-MAD, annealed them. VASP, in r²SCAN+rVV10 without spin, then relaxed each glass's atoms and volume at 0 K. The melts were cooled under a load, which was chosen to bring six trial glasses near their measured densities. So fast a quench leaves more disorder than a real glass has, and the composition may really crystallise or unmix.", "cell": "Number 1 of 6. One cell's values scatter about the glass's.", "atoms_in_the_cell": {"As": 28, "Ge": 23, "S": 17, "Se": 32}, "structure": {"method": "A learned potential's quench, last relaxed in r²SCAN+rVV10 by our DFT code.", "cubic_cell_side_angstrom": 13.974, "positions_angstrom": {"As": [[3.38, 11.53, 11.32], [11.25, 11.85, 10.84], [6.33, 0.89, 11.77], [11.16, 11.98, 13.3], [8.57, 0.03, 11.15], [9.83, 9.87, 13.82], [1.37, 4.84, 13.37], [3.45, 1.76, 12.55], [9.76, 5.77, 0.6], [6.68, 5.77, 11.91], [12.0, 8.08, 11.62], [6.11, 5.08, 0.25], [6.63, 4.12, 5.09], [5.44, 12.58, 0.38], [12.67, 13.86, 10.39], [8.5, 0.87, 8.79], [9.61, 8.75, 11.58], [7.82, 3.56, 11.37], [13.18, 10.25, 11.09], [5.14, 1.97, 8.83], [9.08, 12.22, 2.01], [11.97, 8.58, 0.09], [13.47, 0.73, 13.67], [7.39, 3.11, 8.91], [7.77, 11.6, 10.96], [13.29, 10.68, 13.55], [3.36, 12.99, 9.27], [3.87, 2.03, 5.3]], "Ge": [[5.94, 9.88, 8.08], [13.01, 3.8, 4.43], [11.41, 7.66, 6.82], [3.46, 9.21, 10.5], [3.94, 9.91, 13.67], [8.99, 6.47, 12.35], [5.63, 12.44, 11.85], [2.25, 0.6, 10.76], [11.34, 1.79, 6.65], [2.7, 12.12, 2.2], [6.64, 7.34, 1.21], [9.44, 9.89, 6.56], [2.06, 10.44, 7.44], [9.9, 4.78, 5.48], [10.43, 12.98, 4.67], [0.85, 8.12, 5.22], [0.97, 1.12, 3.25], [1.41, 2.38, 13.85], [6.03, 13.06, 2.96], [0.75, 6.1, 2.53], [4.04, 3.61, 7.3], [1.8, 3.95, 10.05], [4.09, 6.6, 3.5]], "S": [[1.05, 4.7, 4.25], [8.83, 7.46, 1.74], [2.78, 6.47, 1.68], [10.89, 9.34, 8.23], [1.16, 1.93, 9.35], [5.72, 8.03, 3.16], [12.96, 3.3, 6.62], [0.75, 10.3, 5.63], [12.17, 13.86, 5.82], [11.42, 5.26, 3.91], [2.36, 2.29, 1.94], [3.31, 13.27, 0.36], [13.82, 8.01, 3.23], [9.52, 2.55, 5.58], [10.99, 11.5, 3.1], [3.96, 12.67, 3.93], [8.11, 5.7, 4.52]], "Se": [[6.72, 0.67, 0.18], [12.03, 1.63, 11.94], [8.15, 4.02, 0.92], [6.79, 12.0, 8.82], [10.77, 1.76, 8.97], [5.55, 8.33, 9.79], [4.95, 4.39, 3.39], [1.79, 8.62, 8.9], [3.79, 3.81, 11.34], [3.07, 7.25, 5.55], [7.4, 8.69, 6.65], [12.74, 1.99, 2.95], [1.2, 12.46, 8.33], [6.28, 9.04, 13.63], [7.36, 11.03, 3.22], [2.34, 5.1, 8.09], [0.48, 12.87, 2.54], [9.15, 0.39, 3.25], [10.23, 5.74, 7.61], [0.13, 5.05, 11.3], [5.61, 5.36, 6.86], [2.7, 9.81, 1.8], [2.75, 8.11, 12.45], [10.61, 8.7, 4.85], [13.62, 6.87, 6.87], [13.4, 5.35, 0.74], [4.27, 10.73, 6.61], [1.62, 1.17, 5.55], [5.39, 0.75, 6.71], [9.93, 4.74, 10.98], [0.58, 13.22, 12.06], [8.99, 12.2, 6.42]]}}, "density": {"method": "The volume that VASP's r²SCAN+rVV10 gave after the learned potential's quench.", "known_error": "It was about 4% under the measured density in 32 chalcogenide glasses and films.", "g_per_cm3": 4.16}, "thermal_conductivity": {"method": "Calculated by the harmonic theory of Allen and Feldman, in r²SCAN+rVV10 without spin, by our plane-wave PAW DFT code. That relaxed the cell's atoms again at its volume, to 0.003 eV/Å, and found its force constants by perturbation theory, at 300 eV and Γ. They were interpolated to 4×4×4 wavevectors, with the long-ranged forces of the Born charges. A mode's diffusivity sums its couplings to the others by the heat flux, and we gave that sum's delta function a Gaussian's standard deviation of 0.5 meV, which is four spacings of the lower half of the modes. The modes have Bose–Einstein statistics, and the structure is frozen at every temperature. Anharmonicity, the long free paths of sound waves, any electrons' heat and a film's interfaces are left out.", "known_error": "It usually reads low, and it failed its check on changes. For about 35 chalcogenide glasses and films at room temperature, it gave a median of about 0.75 of the measured value, and 0.6 to 1.15 for eight in ten. Most bulk selenides read about 0.7, as did Ge₂Sb₂Te₅, the best-measured film, while one laboratory's films and two Te-rich glasses mostly read high. It followed the changes among bulk Ge–Ga–Se glasses, but among like tellurides it did worse than assuming none. Other temperatures are unchecked, and many such glasses soften or crystallise below 600 K.", "at_300_k_w_per_m_k": 0.17, "along_x_y_and_z_at_300_k_w_per_m_k": [0.172, 0.164, 0.174], "by_temperature_w_per_m_k": {"100 K": 0.149, "150 K": 0.16, "200 K": 0.166, "250 K": 0.168, "300 K": 0.17, "400 K": 0.172, "500 K": 0.172, "600 K": 0.173}}, "dielectric_response": {"method": "Perturbation theory in r²SCAN+rVV10 by our DFT code, on one shifted k-point, with the ions' part from the harmonic modes at Γ. One soft mode can dominate that part in a cell.", "known_error": "These weren't checked against measurements, and defect levels in a quenched cell's gap can inflate them. In 99 chalcogenide cells the electronic constant was a median 6% above that of a method in VASP, and the static one 9%.", "electronic_dielectric_constant": 7.88, "static_dielectric_constant": 10.6, "mean_born_charges_e": {"As": 0.48, "Ge": 2.39, "S": -1.65, "Se": -1.26}}, "run_times": ["r²SCAN+rVV10 relaxation, perturbation theory with a field and Allen–Feldman sums in our DFT code (100 atoms): 877 s on 16 vCPUs (AMD EPYC)."]}